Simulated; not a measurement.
{"formula": "Ba2B6O9(OH)4", "space_group": "P2_1", "property": "relaxed structure and ground state", "method": {"name": "PBE", "program": "VASP 6.6.1", "in_general": "The crystal is relaxed with density functional theory in VASP, a plane-wave PAW code, using PBE, a GGA functional, with spin. DFT starts from a learned potential's guess (PET-MAD or PET-OMat) where that lies near the starting structure, and from the starting structure too where the guess goes far. A few collinear magnetic orders are tried wherever a moment survives, and the relaxation keeps the starting symmetry unless such an order lowers it. All this is at 0 K, for perfectly ordered crystals, without zero-point energy, spin–orbit coupling, a Hubbard U or long-range dispersion forces. VASP gives the energies, forces and stresses, and our own optimiser moves the atoms and the cell, with the stress corrected for the finite cutoff."}, "structure": {"cell": {"a": 6.935, "b": 8.794, "c": 8.591, "beta": 100.96}, "sites": [["Ba", "2a", 0.1945, 0, 0.2832], ["Ba", "2a", 0.2442, 0.1435, 0.7653], ["H", "2a", 0.1819, 0.8045, 0.6076], ["H", "2a", 0.327, 0.5478, 0.7399], ["H", "2a", 0.381, 0.8435, 0.0029], ["H", "2a", 0.435, 0.2707, 0.2107], ["B", "2a", 0.0739, 0.3568, 0.0586], ["B", "2a", 0.0971, 0.3652, 0.3661], ["B", "2a", 0.1385, 0.6368, 0.0515], ["B", "2a", 0.3573, 0.5679, 0.4107], ["B", "2a", 0.3659, 0.4665, 0.9649], ["B", "2a", 0.4543, 0.2916, 0.4531], ["O", "2a", 0.0082, 0.5177, 0.0357], ["O", "2a", 0.0423, 0.2954, 0.2076], ["O", "2a", 0.061, 0.7769, 0.0779], ["O", "2a", 0.082, 0.8781, 0.5616], ["O", "2a", 0.1651, 0.5275, 0.3623], ["O", "2a", 0.2482, 0.2701, 0.4669], ["O", "2a", 0.2693, 0.4661, 0.7939], ["O", "2a", 0.2803, 0.3405, 0.0396], ["O", "2a", 0.3312, 0.6177, 0.0391], ["O", "2a", 0.412, 0.7205, 0.4093], ["O", "2a", 0.4189, 0.9508, 0.0128], ["O", "2a", 0.4954, 0.7199, 0.6908], ["O", "2a", 0.4978, 0.9593, 0.5451]], "relaxed_in": "PBE", "starting_structure": "a measured one from the Crystallography Open Database", "before_relaxation": {"space_group": "P2_1", "cell": {"a": 6.828, "b": 8.706, "c": 8.441, "beta": 100.61}, "sites": [["Ba", "2a", 0.1963, 0, 0.2814], ["Ba", "2a", 0.2455, 0.1389, 0.7632], ["H", "2a", 0.159, 0.8218, 0.624], ["H", "2a", 0.297, 0.5288, 0.727], ["H", "2a", 0.3889, 0.854, 0.0228], ["H", "2a", 0.462, 0.2608, 0.221], ["B", "2a", 0.0717, 0.3537, 0.0576], ["B", "2a", 0.0959, 0.362, 0.3684], ["B", "2a", 0.1409, 0.6327, 0.0528], ["B", "2a", 0.3545, 0.5709, 0.4089], ["B", "2a", 0.3665, 0.4606, 0.962], ["B", "2a", 0.4591, 0.2935, 0.4518], ["O", "2a", 0.0081, 0.5165, 0.034], ["O", "2a", 0.0356, 0.294, 0.2084], ["O", "2a", 0.0648, 0.7745, 0.0808], ["O", "2a", 0.0788, 0.8725, 0.5539], ["O", "2a", 0.1614, 0.5272, 0.3617], ["O", "2a", 0.2514, 0.2695, 0.4657], ["O", "2a", 0.2666, 0.463, 0.7915], ["O", "2a", 0.2794, 0.3351, 0.0388], ["O", "2a", 0.3353, 0.6125, 0.0419], ["O", "2a", 0.4078, 0.7248, 0.4072], ["O", "2a", 0.4179, 0.9449, 0.0167], ["O", "2a", 0.4869, 0.7213, 0.6898], ["O", "2a", 0.4963, 0.963, 0.5476]]}}, "values": {"volume_Å3_per_atom": 10.29, "density_g_per_cm3": 3.56, "formation_energy_eV_per_atom": -2.264, "band_gap_eV": 5.32, "least_direct_gap_eV": 5.32, "magnetic_order": "none"}, "measured": ["Measured at an unlisted temperature: a = 6.828 Å, b = 8.706 Å, c = 8.441 Å and β = 100.61° (Wang et al., Inorganic Chemistry, 2012; COD 4328246). The relaxed volume is 4.3% larger. In the measured cell, the relaxed fractional coordinates put every atom but H within 0.08 Å of its measured place, and every H within 0.29 Å. A measured place of H is often rough, above all where it was found with X-rays, which hardly see H and put it too near the atom that it is bonded to."], "notes_on_the_results": {"notes": ["Relaxed Ba₂B₆O₉(OH)₄: space group P2_1, 50 atoms in the primitive cell, 10.29 Å³ per atom, 3.56 g/cm³", "Neighbours: Ba1 has 10 O at 2.68 to 3.17 Å [1 more O at 3.76 Å]. Ba2 has 11 O at 2.80 to 3.25 Å [1 more O at 3.68 Å]. H1 has 1 O at 0.98 Å, and faces 1 O at 2.28 Å (O–H···O 155°). H2 and H3 have 1 O at 0.98 Å, and face 1 O at 2.01 to 2.05 Å (O–H···O 164 to 166°). H4 has 1 O at 1.00 Å, and faces 1 O at 1.76 Å (O–H···O 171°). B1, B2, B5 and B6 have 4 O at 1.44 to 1.53 Å. B3 and B4 have 3 O at 1.37 to 1.40 Å. O1, O3, O6 and O10 have 2 B at 1.37 to 1.53 Å (118 to 122° apart) and 2 Ba at 2.68 to 3.12 Å. O2, O5, O8 and O9 have 2 B at 1.37 to 1.51 Å (112 to 127° apart) and 1 Ba at 2.83 to 3.11 Å. O4, O7 and O11 have 1 H at 0.98 Å, 1 B at 1.47 to 1.49 Å and 2 Ba at 2.81 to 3.17 Å. O12 has 1 H at 1.00 Å, 1 B at 1.49 Å and 1 Ba at 2.87 Å. O13 has 2 B at 1.39 and 1.51 Å (122° apart) and 2 Ba at 2.80 and 3.25 Å. The shortest Ba–B distance is 3.31 Å.", "DFT ends in this structure both from the starting structure and from a learned potential's guess.", "Formation energy: −2.264 eV per atom, from bcc Ba (space group Im-3m), H₂ molecules, α-rhombohedral B (space group R-3m) and O₂ molecules.", "Magnetism: no moments survive from a start with parallel spins.", "Band gap (PBE): 5.32 eV, direct, at Γ."]}, "run_times": {"this_calculation": ["The learned potential PET-MAD, first guess at the structure, which DFT may not use (50 atoms): 26 s on 4 vCPUs (AMD EPYC).", "VASP, PBE single point, 3 runs (50 atoms): from 2.5 min to 10 min (both of those: 12 k-points, spin-polarised, light settings) on 32 vCPUs (AMD EPYC), summing to 18 min.", "The learned potential PET-OMat, finite-difference Hessian to precondition DFT's relaxation, 2 runs (50 atoms): 24 to 25 s each on 4 vCPUs (Intel Xeon).", "VASP, PBE relaxation, 2 runs (50 atoms): 6.0 min (12 k-points, 5 steps) and 15 min (8 k-points, 14 steps) on 32 vCPUs (AMD EPYC).", "VASP, PBE single point with band energies (50 atoms, 24 k-points, bands at 75 k-points): 8.3 min on 32 vCPUs (AMD EPYC).", "Together these used 25 vCPU-hours."]}}